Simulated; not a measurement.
{"formula": "HfW2O8", "space_group": "P2_13", "property": "point defect", "of": {"defect": "V on Hf's site"}, "method": {"name": "r²SCAN supercell at one k-point, searched from several starting structures in PBEsol, relaxed in VASP, given its energies by single points in our DFT code, corrected for its size, and set against HSE06's band edges", "program": "VASP 6.6.1 for the supercells' structures, with our DFT code for their energies, our DFT code for the band edges and the permittivity, and pydefect 0.10.1 for the correction", "known_error": "Twenty-nine levels of Ti to Cu, nearly all in tetrahedral semiconductors, were 0.2 eV from measured ones on average, but both in gaps of over 3.5 eV were 0.8 too high; formation energies were 0.5 eV off for Schottky and Frenkel pairs, nearly all in halides, and a like calculation of neutral oxygen vacancies was 0.8 eV off. All those tests but the oxygen vacancies' had VASP's energies for the supercells, and not our DFT code's. The cells weren't relaxed again in our DFT code, which would usually change the energies only slightly. A capture's relaxation and emission peak are more sensitive to that."}, "notes": ["Where V has a partly filled d or f shell, its levels are less sure, since r²SCAN misplaces such a shell.", "The remaining notes are on the crystal's structure and ground state.", "In a wide-gap oxide of Ti, V, Nb, Ta, Mo or W, the gap in r²SCAN is typically 0 to 15% below the measured edge of absorption, by our tests."], "caution": "Some of these results are doubtful; see the notes after them.", "structure": {"cell": {"a": 9.171}, "sites": [["Hf", "4a", 0.2515, 0.2515, 0.2515], ["W", "4a", 0.5913, 0.5913, 0.5913], ["W", "4a", 0.8509, 0.8509, 0.8509], ["O", "4a", 0.4834, 0.4834, 0.4834], ["O", "4a", 0.7418, 0.7418, 0.7418], ["O", "12b", 0.038, 0.8069, 0.8178], ["O", "12b", 0.0446, 0.3028, 0.188]], "relaxed_in": "r²SCAN", "starting_structure": "a calculated one from the Materials Project"}, "values": {"host_band_gap_eV": 5.44, "stable_charges": [1, 0, -1, -2], "transition_levels": [{"charges": "+1/0", "above_valence_band_eV": 2.38, "below_conduction_band_eV": 3.06}, {"charges": "0/-1", "above_valence_band_eV": 3.24, "below_conduction_band_eV": 2.2}, {"charges": "-1/-2", "above_valence_band_eV": 4.66, "below_conduction_band_eV": 0.78}], "formation_energy_with_fermi_level_at_valence_band_top_eV": {"+1": -1.48, "0": 0.9, "-1": 4.14, "-2": 8.79}, "formation_energy_with_fermi_level_in_mid_gap_eV": 0.9, "growth_for_these_energies": {"favours_the_defect": "most", "chemical_potentials_from_elements_at_0_K_eV": {"V": -3.91, "Hf": -7.43}, "in_equilibrium_with": ["the phases into which the crystal would decompose, in its place", "solid HfO₂ from the Materials Project", "solid V₉O₁₇", "solid HfV₂O₇ from the Materials Project"]}, "unpaired_electrons": {"+1": 0, "0": 1, "-1": 2, "-2": 3}, "capture_of_a_carrier": {"charge_before": 1, "captures": "electron", "zero_phonon_line_eV": 3.06, "relaxation_energy_eV": 0.76, "mean_phonon_energy_meV": 99, "huang_rhys_factor": 7.7, "classical_barrier_to_nonradiative_capture_eV": 1.74, "emission_peak_if_radiative_eV": 2.3, "emission_width_at_300_K_eV": 0.66}}, "ground_state": {"method": "r²SCAN", "program": "our DFT code", "energy_above_hull_meV_per_atom": 40, "magnetic_order": "none"}, "notes_on_the_results": {"notes": ["Charges from +1 to −3 were calculated, in a supercell of 88 atoms whose images lie 13.0 Å apart. There, at one mean-value k-point, away from Γ, VASP relaxed 25 defect structures with PBEsol, and then, with r²SCAN, the best at each charge that the defect held. A relaxation stops, often at its first step in the second functional, once it is predicted to gain under 4 meV more in the first or 8 meV in the second, and that gain is counted. One that runs out of steps may have up to 50 meV left. The size correction (after Kumagai and Oba) uses a static permittivity of 10.3.", "Aligned by the mean electrostatic potential, HSE06's valence-band top lies 0.69 eV below r²SCAN's, and its conduction-band bottom 0.42 eV above r²SCAN's, whose gap is 4.33 eV with the supercell's settings. These values leave out spin–orbit coupling, which narrows the ground state's gap by 0.07 eV. Unless it is said below, a deep level stays put while those edges move, so its depth changes by that edge's shift.", "The formation energies and levels are from single points in our DFT code with r²SCAN, at the same k-point, on the structures that VASP relaxed: the perfect cell's and the defect's at charges of +1, 0, −1, −2 and −3. The elements' energies are our DFT code's too, as the chemical potentials are. The structures, the spins, the orbitals that decide which states count and the relaxation that follows a capture are VASP's. So are r²SCAN's own gap and band edges above, and the energy by which the perfect crystal traps a carrier, which therefore compares only roughly with the energies here.", "At a charge of +1, it has 6 O at 1.80 to 1.99 Å, where Hf had 6 O at 2.04 to 2.09 Å. At a charge of 0, with one unpaired electron and 83% of the atoms' spin on one V, it has 6 O at 1.87 to 2.01 Å, where Hf had 6 O at 2.04 to 2.09 Å. At a charge of −1, with two unpaired electrons and 87% of the atoms' spin on one V, it has 6 O at 1.96 to 2.04 Å, where Hf had 6 O at 2.04 to 2.09 Å. At a charge of −2, with three unpaired electrons and 77% of the atoms' spin on one V, it has 6 O at 2.04 to 2.08 Å, where Hf had 6 O at 2.04 to 2.09 Å.", "These energies put the crystal 40 meV per atom above its competing phases of other formulas, so it is taken as level with them, which narrows the chemical potentials' range or fixes them.", "At a charge of +1 the defect can capture an electron from the conduction-band bottom, which frees 3.06 eV. The atoms then move, by 2.3 amu^½ Å in mass-weighted distance, and give 0.76 eV to phonons, so the emission peaks at 2.30 eV. Of that relaxation, 0.33 eV is the correction for the cell's size, mostly for the ions' polarisation beyond it. The motion and its forces are only those within the cell. By the forces that set off that motion, the phonons' mean energy is 99 meV, and so the Huang–Rhys factor is 7.7. That makes the band 0.64 eV wide at half its height in the cold, and 0.66 eV at 300 K. The two states' parabolas cross 1.7 eV up, which is the classical barrier to capture without light. Any error in HSE06's gap passes into these energies. Stiff modes rule the phonons' mean energy, so the Huang–Rhys factor is a lower bound. This isn't the light of a transition within V's own d or f shells, which wasn't calculated. The electron is taken from its band's edge, though by this method it first traps itself in this crystal, by 0.66 eV, which would lower the zero-phonon line by as much. In our tests in GaN, this method's emission peaks were 0.15 to 0.9 eV too low.", "With the Fermi level at the valence-band top, the formation energy is 16.22 eV at a charge of −3. By these runs that charge is never stable, and in a larger cell the defect may not keep it.", "O₂ is taken as no richer than at 1000 K and 1 bar, and all else is at 0 K. With the Fermi level less than 1.48 eV above the valence-band top, or less than 1.30 eV below the conduction-band bottom, its energy is below zero, so it would form until it had pushed the Fermi level back.", "By this method, the last electron at a charge of −2 is bound hardly more deeply, if at all, than one that traps itself in the perfect crystal, which gains 0.66 eV with its self-interaction avoided. So it may belong or pass to the host, and that charge may not be stable. Only the nearest neighbours are listed, so longer bonds may be left out. In such a compound of W, HSE06's gap may be too wide as well as too narrow, and the levels' depths err with it. The edges' error also passes into the formation energies of charged states, and of those with a shallow or localised carrier."]}, "run_times": {"this_property": ["Our DFT code, HSE06 single point with band energies (44 atoms, 2×2×2 k-mesh, bands at 1 k-point): 3.5 min on 16 vCPUs (AMD EPYC).", "Our DFT code, r²SCAN single point with band energies (44 atoms, 32 k-points, bands at 4 k-points): 16 s on 16 vCPUs (AMD EPYC).", "Our DFT code, r²SCAN DFPT Γ-point phonons, permittivity and Born charges with their ground state (44 atoms, 3×3×3 k-mesh, further k-points of its own for the field's response): 4.9 min on 16 vCPUs (AMD EPYC).", "pydefect, finite-size charge corrections, 28 runs: 2 to 4 s each on 4 vCPUs, summing to 71 s.", "Our DFT code, r²SCAN single point, 6 runs (88 atoms, 1 k-point): from 64 s to 6.2 min (spin-polarised) on 4 vCPUs (Intel Xeon), summing to 17 min.", "Its runs, timed or not, include those on the perfect crystal, and any on an element, but not those behind its hull of competing phases."]}}